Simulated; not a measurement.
{"formula": "PrIn2Cl5", "space_group": "Pnma", "property": "lattice thermal conductivity", "of": {"temperature_K": 300}, "method": {"name": "the phonons' Boltzmann equation with three-phonon, four-phonon and isotope scattering, and wave-like tunnelling between branches, on forces from r²SCAN+rVV10", "program": "Our DFT code, phono3py 4.13 and FourPhonon 1.3, with our own scripts for the force constants", "known_error": "In our tests near 300 K, some in PBEsol, crystals that were too anharmonic for this method or had imaginary modes came out at 0.3 to 4 times the measured value."}, "notes": ["The crystal is taken as perfectly ordered, and any mixing of its elements on one kind of site, as in a solid solution, would usually lower the conductivity, and greatly if their masses differ widely.", "An element's sites are numbered in the order in which the structure lists them.", "Wavevectors q are in the reciprocal axes of the conventional cell.", "Our tests of these vibrations against measurement had no crystal with a partly filled 4f shell in the core.", "The remaining notes are on the crystal's structure and ground state.", "Pr is calculated as trivalent, with its 4f electrons held in the core, so their moment and levels are left out. Its PAW file is pslibrary's, regenerated with an added f projector that was set by agreement with VASP.", "The gap in r²SCAN+rVV10 is usually too narrow, but the 4f levels that are left out, above all Pr's and Tb's, can really lie inside a wide gap, and make the real one narrower still."], "caution": "Some of these results are doubtful; see the notes after them.", "structure": {"cell": {"a": 12.559, "b": 8.832, "c": 7.991}, "sites": [["Pr", "4c", 0.0067, 0.25, 0.0785], ["In", "8d", 0.1703, 0.0091, 0.5572], ["Cl", "4c", 0.0038, 0.25, 0.4306], ["Cl", "4c", 0.1913, 0.25, 0.8875], ["Cl", "4c", 0.2884, 0.25, 0.3415], ["Cl", "8d", 0.0738, 0.5457, 0.1719]], "relaxed_in": "r²SCAN+rVV10", "starting_structure": "a calculated one from the Materials Project"}, "values": {"conductivity_W_per_m_K": null}, "ground_state": {"method": "r²SCAN+rVV10", "program": "our DFT code", "energy_above_hull_meV_per_atom": 12, "magnetic_order_without_4f_moments": "none"}, "notes_on_the_results": {"notes": ["The conductivity isn't settled, since at 300 K the calculated widths of its phonons are on average 12.5% of their frequencies, and we trust this perturbation theory only up to 8%. The fitted force constants give no imaginary phonon.", "The solution itself came to 0.38 W/(m K), as a mean over directions. That and the figures below may be far off, and count as no values. In our tests, crystals that were too anharmonic mostly came out at 0.4 to 0.9 times their measured conductivities, but CuI at 4 times. The force constants were fitted to the forces in 46 randomly displaced supercells, with Born charges found by perturbation theory in our DFT code with r²SCAN.", "By direction, the solution came to 0.32 W/(m K) along a, 0.53 along b and 0.30 along c.", "The heat capacity is 1.45 MJ/(m³ K). In displacements as large as classical thermal motion's, the cubic forces are 24% of the harmonic ones. The strongest bonds set that figure, which says little of a loosely held atom. Over all the modes, most of which carry little heat, the phonons' widths are on average 12.5% of their frequencies. Four-phonon collisions make 28% of the scattering of those that carry the heat.", "Half of the heat is carried by phonons below 26 cm⁻¹, and nine tenths below 171, in a spectrum that reaches 250. Half is carried by free paths of over 2.4 nm, in modes that hold 1.1% of the heat capacity. Half is carried by phonons that are faster than 1.2 km/s, and half by those that live longer than 1.8 ps. These medians follow whichever modes still carry the heat, so more scattering can raise them.", "By frequency, in steps of 25 cm⁻¹ from zero, the shares of the heat are 48, 22, 9, 5, 3, 2, 2, 3 and 4%, with 3% above 225. By branch, counted from the lowest at each wavevector, the first 6 carry 27, 18, 4, 2, 2 and 2%, and the other 90 together 45%.", "These are the 8 modes with the largest shares of the heat on this mesh of 175 wavevectors, each with its number of equivalent wavevectors, its frequency, speed and lifetime, and their joint share: branch 1 at q = (1/5, 1/5, 0), ×4, 15 cm⁻¹, 1.5 km/s, 12 ps, 3.2%; branch 1 at q = (0, 1/5, 0), ×2, 14 cm⁻¹, 1.8 km/s, 11 ps, 2.8%; branch 2 at q = (0, 1/5, 1/7), ×4, 16 cm⁻¹, 1.6 km/s, 9.0 ps, 2.8%; branch 1 at q = (1/5, 0, 0), ×2, 7 cm⁻¹, 1.3 km/s, 32 ps, 2.7%; branch 2 at q = (1/5, 1/5, 1/7), ×8, 18 cm⁻¹, 1.5 km/s, 5.2 ps, 2.5%; branch 1 at q = (0, 0, 1/7), ×2, 8 cm⁻¹, 1.2 km/s, 28 ps, 2.4%; branch 1 at q = (1/5, 1/5, 1/7), ×8, 15 cm⁻¹, 1.3 km/s, 6.6 ps, 2.2%; branch 3 at q = (1/5, 0, 0), ×2, 14 cm⁻¹, 2.5 km/s, 6.9 ps, 2.2%. The modes nearest Γ also stand for the longer waves that the mesh misses, so their shares, and those of the lowest frequencies, depend on the mesh. The four-phonon rates are sampled at random, so the lifetime and share of a mode that is scattered mostly that way can be far off.", "It would be 20% higher without four-phonon scattering, 1% higher with one isotope of each element, and the same by relaxation times, which treat every collision as resisting the flow. Tunnelling between modes gives 60% of it, or 0.23 W/(m K), which is left out of the shares of the heat above. Our own correction for the longest sound waves, which phono3py's mesh samples poorly, gives 6% of the conductivity. In grains of 100 nm, whose walls scatter every phonon, it is 0.37 W/(m K), or 97% as much. That includes 0.23 W/(m K) of tunnelling, which was calculated again with the walls' scattering added to the modes' widths. Of the heat in those grains, tunnelling aside, half is carried below 28 cm⁻¹ and nine tenths below 177, and the lowest three branches carry 46%. With tunnelling, the conductivity within such a grain is 0.31 W/(m K) along a, 0.52 along b and 0.29 along c. Tunnelling isn't calculated again for the mean values without four-phonon scattering and with one isotope of each element, but is held at 0.23 W/(m K).", "By the fitted force constants, the lowest optical mode at Γ is 20 cm⁻¹, with 82% of its kinetic energy on In and 18% on Cl; and the lowest mode of the waves that double the cell, at q = (1/2, 0, 0), is 17 cm⁻¹, moving the atoms mostly along c, with 49% of its kinetic energy on In, 28% on Cl (12% on Cl4) and 23% on Pr. Under 40 cm⁻¹ the fit can be off by tens of cm⁻¹, and can hide a weak instability. A mode can be low because its atoms are heavy, so these shares needn't show which atom is held most loosely.", "At 300 K its phonons are strongly damped. Heat then also shifts their frequencies, which is left out, and can change the value by a third or more. The 4f levels of Pr, which scatter phonons and hold heat in a real crystal, are left out.", "A separate calculation of its harmonic spectrum, by frozen waves, found no imaginary mode at its own wavevectors."]}, "run_times": {"this_property": ["Drawing of randomly displaced supercells: 3 s on 4 vCPUs (AMD EPYC).", "Our DFT code, r²SCAN+rVV10 single point, 50 runs: from 11 s (96 atoms, 1 k-point) to 56 s (160 atoms, 2 k-points) on 16 vCPUs, summing to 22 min.", "Our DFT code, r²SCAN DFPT permittivity and Born charges with their ground state (32 atoms, 24 k-points, 144-point k-mesh for the field's response in a reduced basis): 16 min on 16 vCPUs (AMD EPYC).", "phono3py and FourPhonon, phonon Boltzmann transport with three-phonon scattering and randomly sampled four-phonon processes, after a fit of force constants to given forces (32 atoms, 175 three-phonon q-points): 7.2 min on 16 vCPUs (AMD EPYC).", "Together these used 12 vCPU-hours."]}}